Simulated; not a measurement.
{"formula": "La2AuInTe5", "space_group": "Cmc2_1", "property": "Mössbauer parameters", "of": {"nucleus": "197Au"}, "method": {"name": "r²SCAN+rVV10", "program": "dft", "known_error": "Those of linear gold(I) were 11 to 38% too small, and those of square-planar gold(III) up to 1.9 mm/s off, most of all where the measured one is near zero."}, "notes": ["Spin–orbit coupling is left out, which can move the gradients at and beside Au, In and Te. In our tests it moved some heavy elements' by next to nothing, and Bi's in Bi₂Se₃ by over half.", "The remaining notes are on the crystal's structure and ground state.", "Without spin–orbit coupling, a narrow gap in r²SCAN+rVV10 of a compound of Sb, Te, Hg or Tl can be too wide as well as too narrow.", "With spin–orbit coupling a gap in r²SCAN+rVV10 is usually too narrow, so it needn't be nearer the real one than the gap without."], "caution": "The crystal's structure or ground state is in some doubt; see the notes after the results.", "values": {"sites": {"Au": {"isomer_shift_mm_per_s": null, "quadrupole_splitting_mm_per_s": 2.88, "Vzz_1e21_V_per_m2": 27.0, "asymmetry": 0.19, "Vzz_axis": "at 88° to its shortest bond (to Te)"}}}, "structure": {"cell": {"a": 4.493, "b": 19.534, "c": 13.108}, "sites": [["La", "4a", 0, 0.1186, 0], ["La", "4a", 0, 0.126, 0.379], ["Au", "4a", 0, 0.2608, 0.5666], ["In", "4a", 0, 0.4139, 0.2102], ["Te", "4a", 0, 0.0374, 0.6028], ["Te", "4a", 0, 0.3032, 0.3471], ["Te", "4a", 0, 0.3105, 0.0343], ["Te", "4a", 0, 0.3691, 0.6892], ["Te", "4a", 0, 0.4958, 0.3944]], "relaxed_in": "r²SCAN+rVV10", "starting_structure": "a calculated one from the Alexandria database"}, "ground_state": {"method": "r²SCAN+rVV10", "program": "dft", "energy_above_hull_meV_per_atom": 61, "magnetic_order": "none"}, "notes_on_the_results": {"notes": ["The parameters are for atoms at rest. Velocities are for the γ ray of 77.3 keV. The splitting has the sign of eQVzz, for the ground level's tabulated quadrupole moment Q of +547 mb (Stone, IAEA, INDC(NDS)-0833, 2021).", "At Au the isomer shift comes out as +1.10 mm/s.", "By Löwdin's projections in the DFT code, Au's d orbitals hold 9.71 electrons, and dxy + dx²−y² − (dxz + dyz)/2 − dz² is −0.06, with z along the axis of Vzz. These counts move charge from anions to cations, so they compare only between sites with like neighbours, and to about 0.03 electron. A positive imbalance makes Vzz more positive, but uneven p orbitals, which aren't counted, often outweigh it.", "The isomer shift is against a source in Pt, from the density at the nucleus by a straight line that is fitted to the measured shifts of 12 sites. It misses those by nearly a fifth of their range, so the shift isn't given as a value.", "The remaining notes are on the crystal's structure and ground state.", "The ground state's band edges weren't searched for again with spin–orbit coupling, so its gap with that may be too wide."]}, "run_times": {"this_property": ["r²SCAN+rVV10 single point with electric field gradients (18 atoms, 80 k-points): 1.9 min on 4 vCPUs (Intel Xeon).", "r²SCAN+rVV10 single point (18 atoms, 80 k-points): 60 s on 16 vCPUs (AMD EPYC).", "Together these used 24 vCPU-minutes."]}}